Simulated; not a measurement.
{"formula": "CoRu3", "space_group": "P-6m2", "property": "Raman spectrum", "method": {"name": "harmonic modes at Γ, from force constants by displacements in r²SCAN", "program": "The DFT code, with our own scripts for the modes and their symmetries", "known_error": "In our tests on 8 metals, half of 23 measured Raman lines were met within 2.1%, but three were 13 to 15% off."}, "notes": ["The lines' areas aren't calculated.", "Scattering by magnons is left out.", "The k-points can move a metal's low modes far: in our tests a denser mesh raised one by half in one metal, and made a large imaginary one real in another.", "The remaining notes are on the crystal's structure and ground state.", "r²SCAN puts the magnetic metals Cr, Fe and Co too low in energy beside many of their compounds, so one that has been made can seem unstable, most of all where that element is among its competing phases.", "r²SCAN can give a metal moments that are too large, or that the real one lacks, and can choose the wrong order."], "caution": "Some of these results are doubtful; see the notes after them.", "values": {"lines_allowed_by_symmetry": 4, "strongest_line_cm-1": null, "strongest_line_percent_of_area": null, "strongest_line_efficiency_1e-9_per_cm_per_sr": null, "total_efficiency_1e-9_per_cm_per_sr": null, "lines": [{"frequency_cm-1": 127, "symmetry": "E″", "kinetic_energy_and_motion": "Ru 100%"}, {"frequency_cm-1": 132, "symmetry": "E′", "kinetic_energy_and_motion": "Co 75%, Ru 25%"}, {"frequency_cm-1": 196, "symmetry": "E′", "kinetic_energy_and_motion": "Ru 91%"}, {"frequency_cm-1": 209, "symmetry": "A1′", "kinetic_energy_and_motion": "Ru 100%"}], "optical_modes_by_where_symmetry_allows_them": {"Raman": "A1′ + E″", "infrared": "2A2″", "Raman and infrared": "2E′"}}, "structure": {"cell": {"a": 2.677, "c": 8.337}, "sites": [["Co", "1a", 0, 0, 0], ["Ru", "1b", 0, 0, 0.5], ["Ru", "2h", "1/3", "2/3", 0.2462]], "relaxed_in": "r²SCAN", "starting_structure": "an ordered model of a disordered alloy, made by putting other elements into a structure from the Materials Project or the Crystallography Open Database and relaxing it with the learned potential PET-OMat"}, "ground_state": {"method": "r²SCAN", "program": "dft", "energy_above_hull_meV_per_atom": 108, "magnetic_order": "ferromagnetic"}, "notes_on_the_results": {"notes": ["In r²SCAN the crystal has no gap, so any laser would be in resonance.", "A separate calculation of its harmonic spectrum, by frozen waves, found no imaginary mode at its own wavevectors."]}, "run_times": {"this_property": ["r²SCAN finite-difference Γ-point phonons with their ground state (4 atoms, 4,608 k-points, spin-polarised): 5.2 min on 16 vCPUs (AMD EPYC)."]}}